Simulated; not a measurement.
{"material": "Fm-3m Rh(111) on Fm-3m TaC(100)", "family": "joints between two conductors", "design": {"substrate": "TaC", "film": "Rh", "fit": 1}, "method": "One abrupt interface between two stoichiometric slabs in vacuum, at 0 K, with the film strained to the substrate. Indices are on the axes of each space group's standard setting. Each crystal was relaxed beforehand in r²SCAN+rVV10 in VASP. The learned potential PET-MAD ranked its faces and endings, and with D3 chose the arrangement, and but for magnetic metals and some other magnets set the film's thinning and inner displacements and each slab's far face, which DFT holds as they are. r²SCAN+rVV10 in our DFT code (PAW, 480 eV, dipole correction) relaxed up to 6 Å on each side of the interface, and the same atoms of each slab alone, for up to three pairs of endings. The values are those of the pair with the highest work of separation less the cost of its two cuts, which is the potential's less what the bare slabs gain in DFT.", "check_against_measurements": {"summary": "The works were compared with published values for 30 pairs. The 6 pairs of solid elements, whose values rest on estimated surface energies, were 0.27 J/m² off (root mean square), but the 24 of a metal on a carbide, nitride or boride, mostly measured as liquid drops and then raised by 28% (the median by which the solid metals' calculated surface energies exceed their liquids' measured surface tensions), were 1.3 J/m² too high on average, and their differences hardly beat predicting none (1.15 against 1.26 J/m²). The work functions of 41 faces, nearly all of elements, were 0.31 eV off, and 0.11 eV too low on average. Works between other compounds, and the distance, are unchecked. About a fifth of the library was added after this comparison: most of its magnets, ordered alloys and semimetals, every crystal of over 24 atoms, and those with Pr, Nd or a noble gas.", "properties": {"work of separation": {"bar": "missed, with an error in a change of 1.18 J/m², against a bar of 0.45 and 1.44 for predicting no change", "least_change_taken_as_resolved": "1.45 J/m²"}, "contact potential": {"bar": "missed, with an error in a change of 0.41 eV, against a bar of 0.30 and 0.82 for predicting no change", "least_change_taken_as_resolved": "0.45 eV"}}}, "warnings": ["Nothing tests how far the two crystals would react in time, or whether this interface could be grown. Other faces, endings or oxygen contents can give very different values."], "substrate": {"formula": "TaC", "space_group": "Fm-3m", "lattice_lengths_A": [4.455, 4.455, 4.455], "face": "(100)", "cells_in_the_ending": 1, "outer_planes_before_relaxing": "TaC, TaC at 2.2 Å", "on_the_relaxed_bare_face": "each element's outermost atom lies at a depth of 0.0 Å for C and 0.2 Å for Ta", "bare_work_function_eV": 3.59}, "film": {"formula": "Rh", "space_group": "Fm-3m", "lattice_lengths_A": [3.795, 3.795, 3.795], "face": "(111)", "cells_in_the_ending": 1, "outer_planes_before_relaxing": "Rh, Rh at 2.2 Å", "note": "The lattice lengths are the unstrained crystal's, and the bare levels the strained film's.", "bare_work_function_eV": 5.28}, "fit": "5 cells of Rh(111) on 3 of TaC(100), with [1-21] along [001], in 29.8 Å² and 66 atoms; the film is strained by −0.4% and −4.1% in the plane and +1.4% along its normal", "values": {"work_of_separation_J_per_m2": 3.56, "shortest_distance_across_A": 2.1, "contact_potential_eV": 1.68}, "standard_errors": {}, "definitions": {"work_of_separation_J_per_m2": "The energy to part the interface into two relaxed slabs, with the film still strained.", "shortest_distance_across_A": "The shortest distance between an atom of the substrate and one of the film.", "contact_potential_eV": "The film's work function less the substrate's, on the bare faces that join."}, "search": ["the learned potential PET-MAD, with D3's dispersion, relaxed 32 placings, and has a work of separation of 3.82 J/m² for this one", "TaC ends, before relaxing and in one cell of its face, in TaC, TaC at 2.2 Å"], "other_endings": [], "bonding": "shortest distance across 2.10 Å (Rh–C, the film's atom first); contacts within 1.17 times their covalent radii and 0.7 Å of both atoms' shortest: Rh–C 10.1 per nm² at 2.10–2.21 Å, Rh–Ta 20.2 per nm² at 2.58–2.90 Å", "structure": {"cell_A": [[3.15, 3.15, 0.0], [-6.301, 3.15, 0.0], [0.0, 0.0, 38.4]], "symbols": "Ta C Ta C Ta C Ta C Ta C Ta C Ta C Ta C Ta C Ta C Ta C Ta C Ta C Ta C Ta C Ta C Ta C Ta C Rh Rh Rh Rh Rh Rh Rh Rh Rh Rh Rh Rh Rh Rh Rh Rh Rh Rh Rh Rh Rh Rh Rh Rh Rh Rh Rh Rh Rh Rh", "substrate_atoms": 36, "positions_from_the_learned_potential_A": [[-1.57, 4.73, 7.17], [-6.3, 3.15, 6.95], [-3.15, 3.15, 9.31], [-1.57, 4.73, 9.23], [-1.58, 4.73, 11.48], [-0.0, 3.15, 11.48], [-3.15, 3.15, 13.7], [-1.58, 4.72, 13.71], [-1.59, 4.73, 15.91], [-3.15, 3.15, 15.96], [-3.17, 3.1, 18.13], [-1.58, 4.69, 18.21], [-4.72, 4.73, 7.17], [0.0, 3.15, 6.95], [-6.3, 3.15, 9.31], [-4.72, 4.73, 9.23], [-4.73, 4.73, 11.48], [-3.15, 3.15, 11.48], [-3.15, 6.3, 13.7], [-4.73, 4.72, 13.71], [-4.71, 4.71, 15.91], [-3.15, 6.3, 15.96], [3.11, 3.12, 18.13], [1.55, 1.56, 18.21], [-1.57, 1.58, 7.17], [-3.15, 3.15, 6.95], [0.0, 3.15, 9.31], [-1.57, 1.58, 9.23], [-1.58, 1.58, 11.48], [-3.15, 6.3, 11.48], [-0.0, 3.14, 13.68], [-1.58, 1.57, 13.7], [-1.58, 1.57, 15.89], [-0.0, 3.15, 15.9], [-0.02, 3.12, 18.05], [-1.58, 1.56, 18.09], [-3.54, 5.29, 31.45], [-2.08, 4.86, 29.27], [-3.14, 3.8, 27.08], [-3.58, 5.26, 24.88], [-2.09, 4.81, 22.75], [-3.18, 3.78, 20.62], [0.87, 4.03, 31.45], [-0.82, 0.44, 29.27], [1.27, 2.54, 27.08], [0.84, 3.99, 24.83], [2.27, 3.58, 22.63], [1.3, 2.42, 20.22], [0.24, 1.51, 31.45], [-4.6, 4.23, 29.27], [-5.66, 3.17, 27.08], [0.2, 1.48, 24.86], [-4.64, 4.21, 22.75], [-5.66, 3.12, 20.62], [-4.17, 2.77, 31.45], [-2.71, 2.33, 29.27], [-0.62, 4.43, 27.08], [-4.19, 2.73, 24.89], [-2.73, 2.27, 22.63], [-0.72, 4.44, 20.22], [-1.65, 3.4, 31.45], [-0.19, 2.96, 29.27], [-1.25, 1.91, 27.08], [-1.67, 3.35, 24.86], [-0.22, 2.93, 22.5], [-1.29, 1.85, 20.18]], "relaxed_positions_A": [[-1.57, 4.73, 7.17], [-6.3, 3.15, 6.95], [-3.15, 3.15, 9.31], [-1.57, 4.73, 9.23], [-1.58, 4.73, 11.48], [0.0, 3.15, 11.48], [-3.15, 3.16, 13.75], [-1.57, 4.72, 13.72], [-1.58, 4.74, 15.93], [-3.15, 3.15, 15.99], [-3.16, 3.12, 18.17], [-1.58, 4.7, 18.25], [-4.72, 4.73, 7.17], [0.0, 3.15, 6.95], [-6.3, 3.15, 9.31], [-4.72, 4.73, 9.23], [-4.73, 4.73, 11.48], [-3.15, 3.15, 11.48], [-3.14, 6.3, 13.75], [-4.73, 4.73, 13.72], [-4.71, 4.72, 15.94], [-3.15, 6.3, 15.99], [3.12, 3.14, 18.17], [1.55, 1.57, 18.25], [-1.57, 1.58, 7.17], [-3.15, 3.15, 6.95], [0.0, 3.15, 9.31], [-1.57, 1.58, 9.23], [-1.58, 1.58, 11.48], [-3.15, 6.3, 11.48], [0.0, 3.15, 13.74], [-1.58, 1.57, 13.71], [-1.57, 1.58, 15.92], [0.0, 3.15, 15.95], [-0.01, 3.14, 18.1], [-1.57, 1.58, 18.16], [-3.56, 5.27, 31.52], [-2.1, 4.83, 29.35], [-3.16, 3.78, 27.16], [-3.59, 5.24, 24.96], [-2.12, 4.79, 22.81], [-3.2, 3.74, 20.68], [0.85, 4.01, 31.52], [-0.84, 0.42, 29.35], [1.25, 2.52, 27.16], [0.81, 3.97, 24.9], [2.25, 3.54, 22.7], [1.28, 2.39, 20.28], [0.22, 1.49, 31.52], [-4.62, 4.2, 29.35], [-5.68, 3.15, 27.16], [0.18, 1.46, 24.93], [-4.66, 4.18, 22.81], [-5.71, 3.1, 20.68], [-4.19, 2.75, 31.52], [-2.73, 2.31, 29.35], [-0.64, 4.41, 27.16], [-4.21, 2.71, 24.96], [-2.76, 2.26, 22.71], [-0.76, 4.43, 20.28], [-1.67, 3.38, 31.52], [-0.21, 2.94, 29.35], [-1.27, 1.89, 27.16], [-1.69, 3.33, 24.93], [-0.25, 2.91, 22.59], [-1.33, 1.83, 20.22]], "largest_force_eV_per_A": 0.076}, "run_times": ["structure search with the learned potential PET-MAD and D3 (66 atoms): 98 s on 16 vCPUs (AMD EPYC).", "r²SCAN+rVV10 relaxation of a slab in our DFT code, 3 runs (30 to 66 atoms): 88 to 204 s each on 16 vCPUs (Intel Xeon).", "r²SCAN+rVV10 single point of a slab in our DFT code, 3 runs (30 to 66 atoms): 55 to 177 s each on 16 vCPUs (Intel Xeon)."]}